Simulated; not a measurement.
{"formula": "MgCuSi2As4", "space_group": "I-4", "property": "Bader charges", "method": {"name": "r²SCAN, with Bader's analysis of the density", "program": "our DFT code", "known_error": "In our tests on over 100 crystals, our DFT code's and VASP's mean charges of an element differed by 0.01 e in the median, and by about 0.3 e at most, in perchlorates, where our DFT code's match a calculation with all the electrons."}, "notes": ["A Bader charge is not an oxidation state: in a salt it's usually smaller, and in an alloy it also counts how the atoms share the space.", "Our own script averages the atoms' charges, and gives any maximum of the density on a bond between two like atoms of a non-metal or metalloid to those atoms.", "Electrons between the atoms, as in an electride, count as an atom's unless the density has a maximum there."], "structure": {"cell": {"a": 5.755, "c": 10.575}, "sites": [["Mg", "2a", 0, 0, 0], ["Cu", "2c", 0, 0.5, 0.25], ["Si", "2b", 0, 0, 0.5], ["Si", "2d", 0, 0.5, 0.75], ["As", "8g", 0.2315, 0.2354, 0.6331]], "relaxed_in": "r²SCAN", "starting_structure": "a calculated one from the Open Quantum Materials Database"}, "values": {"mean_charges_e": {"Mg": 1.59, "Cu": 0.28, "Si": 1.21, "As": -1.07}, "mean_basin_volumes_Å3": {"Mg": 7.1, "Cu": 16.0, "Si": 14.2, "As": 30.9}}, "ground_state": {"method": "r²SCAN", "program": "our DFT code", "energy_above_hull_meV_per_atom": 67, "magnetic_order": "none"}, "run_times": {"this_property": ["Our DFT code, r²SCAN single point with Bader charges (8 atoms, 576 k-points): 62 s on 4 vCPUs (Intel Xeon)."]}}